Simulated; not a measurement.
{"formula": "HfO2", "space_group": "P2_1/c", "property": "formation and cohesive energy", "units": {"formation energy": "eV per atom", "cohesive energy": "eV per atom"}, "notes": ["The measured volume is a single paper's, mostly at room temperature, and other papers' can differ from it by 1 or 2%.", "These energies are for 0 K, without zero-point motion, and without spin–orbit coupling unless their method names it.", "The starting structure is a measured one from the Crystallography Open Database, with 12 atoms in the primitive cell.", "A method without structure_from relaxed the crystal itself. Its time sums all of its runs on this crystal, with any search of magnetic orders. A method with structure_from starts from that ground state, whose runs its time leaves out, and so does one with relaxed_again_from, which then relaxes the crystal by its own method. Runs on elements and free atoms, which many crystals share, are mostly left out too. Machines differ, so like runs' times can differ severalfold. K-points are counted before symmetry."], "notes_on_several_methods": [{"methods": ["r²SCAN in our DFT code", "r²SCAN in VASP 6.6.1", "r²SCAN+rVV10", "r²SCAN+rVV10, corrected for spin–orbit coupling", "r²SCAN, corrected for spin–orbit coupling"], "note": "In tests, the formation energies of hafnium's oxides and nitrides differed by up to 0.07 eV per atom between programs that used the same functional."}], "calculated": {"learned potentials": [{"method": "MACE-MPA-0 (a learned potential that was trained on PBE), at its own relaxed structure and not DFT's", "program": "UPET 0.3.1; MACE 0.3.16; ASE 3.30", "values": {"formation energy": -3.497}, "vCPU_hours": 0.39, "longest_run": "The learned potentials MACE-MPA-0, PET-MAD, PET-OMat and PET-OMATPES, relaxation in each (40 atoms): 59 s on 4 vCPUs (AMD EPYC)", "time_is_shared_with": ["PET-MAD", "PET-OMATPES", "PET-OMat"]}, {"method": "PET-MAD (a learned potential that was trained on r²SCAN), at its own relaxed structure and not DFT's", "program": "UPET 0.3.1; MACE 0.3.16; ASE 3.30", "values": {"formation energy": -3.81}, "vCPU_hours": 0.39, "longest_run": "The learned potentials MACE-MPA-0, PET-MAD, PET-OMat and PET-OMATPES, relaxation in each (40 atoms): 59 s on 4 vCPUs (AMD EPYC)", "time_is_shared_with": ["PET-OMATPES", "PET-OMat", "MACE-MPA-0"]}, {"method": "PET-OMat (a learned potential that was trained on PBE), at its own relaxed structure and not DFT's", "program": "UPET 0.3.1; MACE 0.3.16; ASE 3.30", "values": {"formation energy": -3.552}, "vCPU_hours": 0.39, "longest_run": "The learned potentials MACE-MPA-0, PET-MAD, PET-OMat and PET-OMATPES, relaxation in each (40 atoms): 59 s on 4 vCPUs (AMD EPYC)", "time_is_shared_with": ["PET-MAD", "PET-OMATPES", "MACE-MPA-0"]}, {"method": "PET-OMATPES (a learned potential that was trained on r²SCAN), at its own relaxed structure and not DFT's", "program": "UPET 0.3.1; MACE 0.3.16; ASE 3.30", "values": {"formation energy": -3.873}, "vCPU_hours": 0.39, "longest_run": "The learned potentials MACE-MPA-0, PET-MAD, PET-OMat and PET-OMATPES, relaxation in each (40 atoms): 59 s on 4 vCPUs (AMD EPYC)", "time_is_shared_with": ["PET-MAD", "PET-OMat", "MACE-MPA-0"]}], "the local density approximation": [{"method": "LDA", "program": "our DFT code", "notes": ["Its PAW files were made for PBE, and in tests two programs' LDA formation energies typically differed by 0.01 eV per atom, and by 0.02 in oxides."], "values": {"formation energy": -3.868}, "volume_above_measured_percent": -3.6, "vCPU_hours": 0.16, "longest_run": "Our DFT code, LDA relaxation (12 atoms, 80 k-points, 8 steps): 53 s on 4 vCPUs (Intel Xeon)"}], "GGAs": [{"method": "BLYP", "program": "our DFT code", "values": {"formation energy": -3.612}, "volume_above_measured_percent": 5.4, "vCPU_hours": 0.15, "longest_run": "Our DFT code, BLYP relaxation (12 atoms, 72 k-points, 8 steps): 56 s on 4 vCPUs (Intel Xeon)"}, {"method": "PBE", "program": "VASP 6.6.1", "values": {"formation energy": -3.479}, "volume_above_measured_percent": 2.4}, {"method": "PBE", "program": "our DFT code", "values": {"formation energy": -3.46}, "volume_above_measured_percent": 2.6, "vCPU_hours": 0.14, "longest_run": "Our DFT code, PBE relaxation (12 atoms, 72 k-points, 7 steps): 50 s on 4 vCPUs (Intel Xeon)"}, {"method": "PBEsol", "program": "our DFT code", "values": {"formation energy": -3.565}, "volume_above_measured_percent": -0.9, "vCPU_hours": 0.15, "longest_run": "Our DFT code, PBEsol relaxation (12 atoms, 72 k-points, 8 steps): 50 s on 4 vCPUs (Intel Xeon)"}, {"method": "PBEsol", "program": "VASP 6.6.1", "values": {"formation energy": -3.589}, "volume_above_measured_percent": -1.0}, {"method": "revPBE", "program": "our DFT code", "values": {"formation energy": -3.286}, "volume_above_measured_percent": 4.3, "vCPU_hours": 0.15, "longest_run": "Our DFT code, revPBE relaxation (12 atoms, 72 k-points, 8 steps): 54 s on 4 vCPUs (Intel Xeon)"}, {"method": "RPBE", "program": "our DFT code", "values": {"formation energy": -3.269}, "volume_above_measured_percent": 4.9, "vCPU_hours": 0.16, "longest_run": "Our DFT code, RPBE relaxation (12 atoms, 72 k-points, 8 steps): 57 s on 4 vCPUs (Intel Xeon)"}], "GGAs with dispersion forces": [{"method": "BEEF-vdW", "program": "VASP 6.6.1", "values": {"formation energy": -3.497}, "volume_above_measured_percent": 2.9}, {"method": "optB86b-vdW", "program": "VASP 6.6.1", "values": {"formation energy": -3.702}, "volume_above_measured_percent": 0.0}, {"method": "optB88-vdW", "program": "VASP 6.6.1", "values": {"formation energy": -3.796}, "volume_above_measured_percent": 1.2}, {"method": "PBE+D3", "program": "our DFT code", "values": {"formation energy": -3.528}, "volume_above_measured_percent": 0.8, "vCPU_hours": 0.15, "longest_run": "Our DFT code, PBE+D3 relaxation (12 atoms, 72 k-points, 8 steps): 54 s on 4 vCPUs (Intel Xeon)"}, {"method": "rev-vdW-DF2", "program": "VASP 6.6.1", "values": {"formation energy": -3.688}, "volume_above_measured_percent": 0.5}, {"method": "revPBE+D3", "program": "our DFT code", "values": {"formation energy": -3.429}, "volume_above_measured_percent": 0.8, "vCPU_hours": 0.16, "longest_run": "Our DFT code, revPBE+D3 relaxation (12 atoms, 72 k-points, 8 steps): 58 s on 4 vCPUs (Intel Xeon)"}, {"method": "rVV10", "program": "VASP 6.6.1", "values": {"formation energy": -3.699}, "volume_above_measured_percent": 3.7}, {"method": "vdW-DF-cx", "program": "VASP 6.6.1", "values": {"formation energy": -3.642}, "volume_above_measured_percent": -1.0}, {"method": "vdW-DF2", "program": "VASP 6.6.1", "values": {"formation energy": -3.828}, "volume_above_measured_percent": 7.1}, {"method": "vdW-DF3-opt2", "program": "VASP 6.6.1", "values": {"formation energy": -3.728}, "volume_above_measured_percent": 0.0}, {"method": "BEEF-vdW, with its ensemble's spread", "program": "VASP 6.6.1", "relaxed_again_from": "r²SCAN", "uncertainty_of_the_calculation": {"formation energy": 0.31}, "values": {"formation energy": -3.497}}], "meta-GGAs": [{"method": "LAK", "program": "VASP 6.6.1", "values": {"formation energy": -3.835}, "volume_above_measured_percent": 2.1}, {"method": "MS2", "program": "VASP 6.6.1", "values": {"formation energy": -3.573}, "volume_above_measured_percent": -1.1}, {"method": "revTPSS", "program": "VASP 6.6.1", "notes": ["In our tests this functional took one or more elements, which it isn't run on, to energies that seem too low by over 0.1 eV per atom. A compound could do the same."], "values": {"formation energy": -3.533}, "volume_above_measured_percent": -0.1}, {"method": "r²SCAN", "program": "our DFT code", "values": {"formation energy": -3.802, "cohesive energy": 7.82}, "volume_above_measured_percent": 0.0, "vCPU_hours": 0.16, "longest_run": "Our DFT code, r²SCAN relaxation (12 atoms, 72 k-points, 7 steps): 47 s on 4 vCPUs (AMD EPYC)"}, {"method": "r²SCAN", "program": "VASP 6.6.1", "values": {"formation energy": -3.839, "cohesive energy": 7.85}, "volume_above_measured_percent": -0.3}, {"method": "r²SCAN", "program": "ABINIT 10.8.3", "notes": ["With this program's PAW files, the formation energies of some oxides, nitrides and fluorides lay 0.04 to 0.07 eV per atom from another program's in tests."], "values": {"formation energy": -3.866}, "volume_above_measured_percent": -1.0}, {"method": "r²SCAN+D3", "program": "our DFT code", "values": {"formation energy": -3.837}, "volume_above_measured_percent": -0.8, "vCPU_hours": 0.22, "longest_run": "Our DFT code, r²SCAN+D3 relaxation (12 atoms, 72 k-points, 8 steps): 83 s on 4 vCPUs (Intel Xeon)"}, {"method": "r²SCAN+D4", "program": "our DFT code", "values": {"formation energy": -3.852}, "volume_above_measured_percent": -0.6, "vCPU_hours": 0.22, "longest_run": "Our DFT code, r²SCAN+D4 relaxation (12 atoms, 72 k-points, 8 steps): 83 s on 4 vCPUs (Intel Xeon)"}, {"method": "r²SCAN+rVV10", "program": "our DFT code", "values": {"formation energy": -3.864, "cohesive energy": 7.99}, "volume_above_measured_percent": -1.0, "vCPU_hours": 0.32, "longest_run": "Our DFT code, r²SCAN+rVV10 single point (12 atoms, 72 k-points, spin-polarised): 41 s on 4 vCPUs (Intel Xeon)"}, {"method": "SCAN", "program": "VASP 6.6.1", "values": {"formation energy": -3.777}, "volume_above_measured_percent": -1.2}, {"method": "r²SCAN+rVV10, corrected for spin–orbit coupling", "program": "our DFT code", "structure_from": "r²SCAN+rVV10", "spin_orbit_shift_from": {"formation energy": "r²SCAN+rVV10+SOC in our DFT code", "cohesive energy": "r²SCAN+rVV10+SOC in our DFT code"}, "values": {"formation energy": -3.859}, "vCPU_hours": 0.13, "longest_run": "Our DFT code, r²SCAN+rVV10+SOC single point with band energies (12 atoms, 48 k-points, bands at 15 k-points): 29 s on 16 vCPUs (AMD EPYC)"}, {"method": "r²SCAN, corrected for spin–orbit coupling", "program": "our DFT code", "structure_from": "r²SCAN", "spin_orbit_shift_from": {"formation energy": "r²SCAN+SOC in our DFT code", "cohesive energy": "r²SCAN+SOC in our DFT code"}, "values": {"formation energy": -3.797}, "vCPU_hours": 0.084, "longest_run": "Our DFT code, r²SCAN+SOC single point with band energies (12 atoms, 48 k-points, bands at 15 k-points): 19 s on 16 vCPUs (AMD EPYC)"}], "hybrid functionals": [{"method": "B3LYP", "program": "our DFT code", "values": {"formation energy": -3.807}, "volume_above_measured_percent": 2.8, "vCPU_hours": 2.2, "longest_run": "Our DFT code, B3LYP relaxation (12 atoms, 3×3×3 k-mesh, 8 steps): 7.1 min on 16 vCPUs (AMD EPYC)"}, {"method": "HSE06", "program": "our DFT code", "values": {"formation energy": -3.638}, "volume_above_measured_percent": 0.2, "vCPU_hours": 2.2, "longest_run": "Our DFT code, HSE06 relaxation (12 atoms, 3×3×3 k-mesh, 7 steps): 5.3 min on 16 vCPUs (AMD EPYC)"}, {"method": "HSE06", "program": "VASP 6.6.1", "values": {"formation energy": -3.641}, "volume_above_measured_percent": -0.6}, {"method": "HSE06+D3", "program": "our DFT code", "values": {"formation energy": -3.69}, "volume_above_measured_percent": -2.0, "vCPU_hours": 1.9, "longest_run": "Our DFT code, HSE06+D3 relaxation (12 atoms, 3×3×3 k-mesh, 5 steps): 5.3 min on 16 vCPUs (AMD EPYC)"}, {"method": "HSEsol", "program": "our DFT code", "values": {"formation energy": -3.738}, "volume_above_measured_percent": -2.1, "vCPU_hours": 1.9, "longest_run": "Our DFT code, HSEsol relaxation (12 atoms, 3×3×3 k-mesh, 7 steps): 6.0 min on 16 vCPUs (AMD EPYC)"}, {"method": "PBE0", "program": "our DFT code", "values": {"formation energy": -3.651}, "volume_above_measured_percent": 0.2, "vCPU_hours": 0.78, "longest_run": "Our DFT code, PBE0 relaxation (12 atoms, 3×3×3 k-mesh, 7 steps): 1.7 min on 16 vCPUs (AMD EPYC)"}, {"method": "r²SCAN0", "program": "our DFT code", "values": {"formation energy": -3.879}, "volume_above_measured_percent": -1.0, "vCPU_hours": 0.71, "longest_run": "Our DFT code, r²SCAN0 relaxation (12 atoms, 3×3×3 k-mesh, 5 steps): 84 s on 16 vCPUs (AMD EPYC)"}, {"method": "r²SCANh", "program": "our DFT code", "values": {"formation energy": -3.834}, "volume_above_measured_percent": -0.4, "vCPU_hours": 1.3, "longest_run": "Our DFT code, r²SCANh relaxation (12 atoms, 3×3×3 k-mesh, 4 steps): 3.6 min on 16 vCPUs (AMD EPYC)"}, {"method": "HSE06, corrected for spin–orbit coupling", "program": "our DFT code", "structure_from": "HSE06", "spin_orbit_shift_from": {"formation energy": "r²SCAN+SOC in our DFT code"}, "values": {"formation energy": -3.632}, "vCPU_hours": 0.75, "longest_run": "Our DFT code, HSE06+SOC single point with band energies (12 atoms, 36 k-points, bands at 2 k-points): 2.5 min on 16 vCPUs (AMD EPYC)"}], "the RPA": [{"method": "RPA", "program": "VASP 6.6.1", "structure_from": "r²SCAN", "uncertainty_of_the_calculation": {"formation energy": 0.03, "cohesive energy": 0.1}, "notes": ["The RPA's orbitals, r²SCAN's and not PBEsol's, were chosen here partly because they matched measured energies and volumes slightly better, in tests that may have included this crystal."], "values": {"formation energy": -3.78, "cohesive energy": 7.53}}]}, "without_a_value": [{"methods": ["AM05 in VASP"], "why": "It ran, and gave no value of this that we count. Its report says: Elemental O couldn't be calculated in AM05, so there is no formation energy."}, {"methods": ["r²SCAN-L in VASP"], "why": "Our set-up doesn't run it."}, {"methods": ["OFR2 in VASP"], "why": "Our set-up doesn't run it."}, {"methods": ["AFQMC on cohesion, on r²SCAN in our DFT code"], "why": "Our set-up doesn't run it: AFQMC isn't set up for Hf, for want of an atomic dataset with which its Hartree–Fock and RPA parts are known to be sound."}, {"methods": ["diffusion Monte Carlo on cohesion, on r²SCAN in our DFT code"], "why": "Our set-up doesn't run it: This tool has no energy for a free atom of Hf."}]}